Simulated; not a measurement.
{"formula": "Ta9O21(PO4)", "space_group": "I-4", "property": "electric field gradients and quadrupole couplings", "method": {"name": "r²SCAN", "program": "dft", "known_error": "In our tests on 74 crystals, 83 quadrupole couplings of various elements lay typically 10% from the measured ones, and within 25% four times in five, though small ones can be far off."}, "notes": ["The gradients are for atoms at rest. Vzz is the tensor's principal value of largest size. A coupling is the size of eQVzz/h, for the isotope's tabulated quadrupole moment Q (Stone, IAEA, INDC(NDS)-0833, 2021). A site's number counts its element's sites in the structure's order.", "Spin–orbit coupling is left out, which can move the gradients at and beside Ta. In our tests it moved some heavy elements' by next to nothing, and Bi's in Bi₂Se₃ by over half.", "The remaining notes are on the crystal's structure and ground state.", "In a wide-gap oxide of Ti, V, Nb, Ta, Mo or W, the gap in r²SCAN is typically 0 to 15% below the measured edge of absorption, by our tests."], "caution": "Some of these results are doubtful; see the notes after them.", "structure": {"cell": {"a": 15.613, "c": 3.832}, "sites": [["Ta", "2a", 0, 0, 0], ["Ta", "8g", 0.1067, 0.2198, 0.9915], ["Ta", "8g", 0.1151, 0.6724, 0.0025], ["P", "2c", 0, 0.5, 0.25], ["O", "2b", 0, 0, 0.5], ["O", "8g", 0.0097, 0.7211, 0.9921], ["O", "8g", 0.0525, 0.4359, 0.468], ["O", "8g", 0.054, 0.1154, 0.9969], ["O", "8g", 0.1135, 0.2531, 0.4904], ["O", "8g", 0.1446, 0.6556, 0.5109], ["O", "8g", 0.1757, 0.78, 0.0175]], "relaxed_in": "r²SCAN", "starting_structure": "a calculated one from the Materials Project"}, "values": {"sites": {"Ta1": {"Vzz_1e21_V_per_m2": -33.4, "asymmetry": 0.0, "isotope": "181Ta", "quadrupole_coupling_size_MHz": 2564, "highest_NQR_line_MHz": 549}, "Ta2": {"Vzz_1e21_V_per_m2": -16.4, "asymmetry": 0.12, "isotope": "181Ta", "quadrupole_coupling_size_MHz": 1257, "highest_NQR_line_MHz": 269}, "Ta3": {"Vzz_1e21_V_per_m2": -10.8, "asymmetry": 0.32, "isotope": "181Ta", "quadrupole_coupling_size_MHz": 831, "highest_NQR_line_MHz": 176}, "P": {"Vzz_1e21_V_per_m2": 1.99, "asymmetry": 0.0}, "O1": {"Vzz_1e21_V_per_m2": -0.43, "asymmetry": 0.0, "Vzz_axis": "along c (towards a neighbouring Ta)", "isotope": "17O", "quadrupole_coupling_size_MHz": 0.268, "highest_NQR_line_MHz": 0.08}, "O2": {"Vzz_1e21_V_per_m2": -2.07, "asymmetry": 0.21, "Vzz_axis": "at right angles to c", "isotope": "17O", "quadrupole_coupling_size_MHz": 1.28, "highest_NQR_line_MHz": 0.38}, "O3": {"Vzz_1e21_V_per_m2": 10.3, "asymmetry": 0.17, "Vzz_axis": "towards a neighbouring P", "isotope": "17O", "quadrupole_coupling_size_MHz": 6.37, "highest_NQR_line_MHz": 1.9}, "O4": {"Vzz_1e21_V_per_m2": -1.94, "asymmetry": 0.59, "Vzz_axis": "at right angles to c", "isotope": "17O", "quadrupole_coupling_size_MHz": 1.2, "highest_NQR_line_MHz": 0.34}, "O5": {"Vzz_1e21_V_per_m2": -3.83, "asymmetry": 1.0, "isotope": "17O", "quadrupole_coupling_size_MHz": 2.37, "highest_NQR_line_MHz": 0.628}, "O6": {"Vzz_1e21_V_per_m2": -3.67, "asymmetry": 1.0, "isotope": "17O", "quadrupole_coupling_size_MHz": 2.27, "highest_NQR_line_MHz": 0.601}, "O7": {"Vzz_1e21_V_per_m2": 1.99, "asymmetry": 0.84, "Vzz_axis": "towards a neighbouring Ta", "isotope": "17O", "quadrupole_coupling_size_MHz": 1.23, "highest_NQR_line_MHz": 0.335}}}, "ground_state": {"method": "r²SCAN", "program": "dft", "energy_above_hull_meV_per_atom": 0, "magnetic_order": "none"}, "notes_on_the_results": {"notes": ["By Löwdin's projections, O3's p orbital along the axis of Vzz holds 1.54 electrons, and the two across it 1.77 each on average; O5's p orbital along the axis of Vzz holds 1.72 electrons, and the two across it 1.64 each on average; O6's p orbital along the axis of Vzz holds 1.71 electrons, and the two across it 1.64 each on average. These counts move charge from anions to cations, so they compare only between sites with like neighbours, and to about 0.03 electron. In our tests such counts followed large changes of a gradient, but not always those of about 10%.", "Where the asymmetry is near 1, Vzz's sign and axis say little."]}, "run_times": {"this_property": ["r²SCAN single point with electric field gradients (35 atoms, 80 k-points): 14 s on 16 vCPUs (AMD EPYC).", "r²SCAN single point (35 atoms, 80 k-points): 23 s on 16 vCPUs (AMD EPYC).", "Together these used 9.9 vCPU-minutes."]}}